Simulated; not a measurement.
{"series": "B in place of Si, at charge 0, at the grain boundaries of Si (diamond)", "what_changes": "the boundary", "about": "These values are gathered from the members' own records, and the series may have further members that aren't given here. A pair of members is compared in the methods that have both. The methods disagree on it if two put it in opposite orders, each by more than any stated margin, and it's otherwise too close to tell if one is within that margin. Signs are counted likewise. A percentage is null where the mean size is within the margin. Agreement between methods doesn't show that they're right.", "quantities": [{"quantity": "segregation energy, in eV: the guest's lowest form at the boundary less its lowest in the bulk, so negative where it's bound", "methods_and_checks": ["r²SCAN relaxations, from a learned potential's search, with the other methods as single points on those structures, scaled to their own lattices. They're at 0 K, with one guest in a small periodic cell. DD-PBE0 is the dielectric-dependent hybrid, with 8.5% of exact exchange, from r²SCAN's ε∞ of the crystal. A guest is kept to its named sort of site, in the bulk too, though it may prefer another. In our tests on 11 cases in semiconductors, twice the area moved the lowest segregation energy by 0.02 eV on average (5% of the mean size, and at most 0.15 eV). Harder searches on other potentials found a form over 0.05 eV lower, in the bulk or at the boundary, in none of 20 random cases. Too few measurements could be compared to pass or fail our segregation energies in semiconductors. The mean error of r²SCAN was 0.62 eV for 3 enthalpies in polycrystalline Si (52% of their size, with all of ours too weakly bound). The median of three of our higher-energy boundaries stood for a polycrystal."], "members": [{"member": "Σ3 (111)[1-10] symmetric tilt boundary", "note": "In r²SCAN, in the perfect crystal, an electron or hole lies mostly in the host's states and not at the guest, so the energy depends on the cell's size and k-points. In r²SCAN, HSE06, DD-PBE0 and PBEsol, in a grain's middle and at the boundary, an electron or hole lies mostly in the host's states and not at the guest, so the energy depends on the cell's size and k-points. In DD-PBE0, in a grain's middle and at the boundary, the program questioned a state or an energy (uneven_filling).", "r²SCAN": 0.0, "HSE06": -0.01, "DD-PBE0": 0.0, "PBEsol": 0.0}, {"member": "Σ9 (221)[1-10] symmetric tilt boundary", "note": "The copies in a grain's middle span 0.15 eV, so it's unlike the perfect crystal, and the zero is rough. In r²SCAN, in the perfect crystal, an electron or hole lies mostly in the host's states and not at the guest, so the energy depends on the cell's size and k-points. In r²SCAN, HSE06, DD-PBE0 and PBEsol, in a grain's middle and at the boundary, an electron or hole lies mostly in the host's states and not at the guest, so the energy depends on the cell's size and k-points. In DD-PBE0, in a grain's middle and at the boundary, the program questioned a state or an energy (uneven_filling).", "r²SCAN": -0.19, "HSE06": -0.2, "DD-PBE0": -0.19, "PBEsol": -0.16}, {"member": "Σ5 (310)[001] symmetric tilt boundary", "note": "In r²SCAN, in the perfect crystal, an electron or hole lies mostly in the host's states and not at the guest, so the energy depends on the cell's size and k-points. In r²SCAN, HSE06, DD-PBE0 and PBEsol, in a grain's middle and at the boundary, an electron or hole lies mostly in the host's states and not at the guest, so the energy depends on the cell's size and k-points. In DD-PBE0, in a grain's middle and at the boundary, the program questioned a state or an energy (uneven_filling).", "r²SCAN": -0.12, "HSE06": -0.12, "DD-PBE0": -0.11, "PBEsol": -0.11}, {"member": "Σ5 (210)[001] symmetric tilt boundary", "note": "In r²SCAN, in the perfect crystal, an electron or hole lies mostly in the host's states and not at the guest, so the energy depends on the cell's size and k-points. In r²SCAN, HSE06, DD-PBE0 and PBEsol, in a grain's middle and at the boundary, an electron or hole lies mostly in the host's states and not at the guest, so the energy depends on the cell's size and k-points. In DD-PBE0, in a grain's middle and at the boundary, the program questioned a state or an energy (uneven_filling).", "r²SCAN": -0.15, "HSE06": -0.16, "DD-PBE0": -0.15, "PBEsol": -0.13}, {"member": "Σ3 (112)[1-10] symmetric tilt boundary", "note": "The copies in a grain's middle span 0.20 eV, so it's unlike the perfect crystal, and the zero is rough. In r²SCAN, in the perfect crystal, an electron or hole lies mostly in the host's states and not at the guest, so the energy depends on the cell's size and k-points. In r²SCAN, HSE06, DD-PBE0 and PBEsol, in a grain's middle and at the boundary, an electron or hole lies mostly in the host's states and not at the guest, so the energy depends on the cell's size and k-points. In DD-PBE0, in a grain's middle and at the boundary, the program questioned a state or an energy (uneven_filling).", "r²SCAN": -0.21, "HSE06": -0.21, "DD-PBE0": -0.21, "PBEsol": -0.16}], "agreement": {"margin": 0.05, "all methods": {"on_each_member's_sign": {"agree": 4, "disagree": 0, "too_close_to_tell": 1}, "on_each_pair's_order": {"agree": 4, "disagree": 0, "too_close_to_tell": 6}}, "HSE06 against r²SCAN": {"on_each_member's_sign": {"agree": 4, "disagree": 0, "too_close_to_tell": 1}, "on_each_pair's_order": {"agree": 6, "disagree": 0, "too_close_to_tell": 4}, "mean_difference": -0.006, "mean_absolute_difference_as_percent_of_the_mean_size": 4.5, "mean_absolute_difference_in_changes_between_members_as_percent_of_their_mean_size": 6.1}, "DD-PBE0 against r²SCAN": {"on_each_member's_sign": {"agree": 4, "disagree": 0, "too_close_to_tell": 1}, "on_each_pair's_order": {"agree": 7, "disagree": 0, "too_close_to_tell": 3}, "mean_difference": 0.002, "mean_absolute_difference_as_percent_of_the_mean_size": 1.5, "mean_absolute_difference_in_changes_between_members_as_percent_of_their_mean_size": 4.1}, "PBEsol against r²SCAN": {"on_each_member's_sign": {"agree": 4, "disagree": 0, "too_close_to_tell": 1}, "on_each_pair's_order": {"agree": 4, "disagree": 0, "too_close_to_tell": 6}, "mean_difference": 0.022, "mean_absolute_difference_as_percent_of_the_mean_size": 16.4, "mean_absolute_difference_in_changes_between_members_as_percent_of_their_mean_size": 24.5}}}]}